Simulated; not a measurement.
{"material": "amorphous As₄₀S₅₀Se₁₀", "nominal_atomic_percent": {"As": 40.0, "S": 50.0, "Se": 10.0}, "how_its_cells_were_made": "A learned potential (a NEP) cooled 6 melts of about 100 atoms (starting temperature 1200 K) at 0.7 K/ps, under 0.3 GPa, and another, PET-MAD, annealed them. VASP, in r²SCAN+rVV10 without spin, then relaxed each glass's atoms and volume at 0 K. The melts were cooled under a load, which was chosen to bring six trial glasses near their measured densities. So fast a quench leaves more disorder than a real glass has, and the composition may really crystallise or unmix.", "cell": "Number 6 of 6. One cell's values scatter about the glass's.", "atoms_in_the_cell": {"As": 40, "S": 50, "Se": 10}, "structure": {"method": "A learned potential's quench, last relaxed in r²SCAN+rVV10 by our DFT code.", "cubic_cell_side_angstrom": 13.903, "positions_angstrom": {"As": [[5.87, 5.63, 5.37], [9.0, 5.51, 0.72], [11.23, 13.68, 8.88], [5.44, 13.24, 8.51], [10.92, 9.88, 2.71], [13.52, 13.55, 1.05], [9.52, 10.74, 5.82], [7.92, 2.15, 0.15], [0.24, 5.15, 2.55], [2.99, 7.2, 7.07], [6.94, 13.09, 6.53], [2.55, 11.89, 0.63], [3.15, 2.24, 5.41], [11.08, 7.61, 5.16], [1.54, 13.61, 10.37], [11.63, 5.13, 5.54], [6.04, 10.65, 1.06], [8.9, 6.16, 7.21], [2.69, 4.78, 12.47], [0.21, 1.65, 4.28], [7.17, 1.77, 10.7], [12.23, 10.7, 9.72], [3.23, 6.33, 2.87], [3.12, 2.07, 7.95], [12.38, 12.84, 5.68], [4.04, 7.07, 10.55], [7.05, 8.72, 9.78], [5.7, 6.63, 0.8], [0.55, 9.57, 6.45], [11.99, 2.91, 9.21], [9.99, 13.71, 1.35], [3.65, 10.58, 6.85], [6.09, 11.15, 11.81], [3.87, 0.59, 12.39], [11.11, 7.97, 13.69], [6.8, 2.9, 3.15], [0.43, 5.35, 8.16], [6.25, 13.64, 3.14], [11.85, 7.41, 10.15], [13.58, 3.3, 13.81]], "S": [[5.17, 13.12, 5.15], [7.95, 1.09, 3.9], [12.17, 8.93, 11.85], [4.5, 8.56, 6.11], [12.12, 5.58, 7.74], [6.86, 12.38, 13.82], [5.21, 9.95, 9.65], [11.1, 7.55, 2.92], [2.05, 0.4, 4.58], [8.55, 2.7, 9.1], [11.24, 4.1, 11.0], [7.43, 4.33, 13.5], [3.38, 4.87, 10.27], [11.8, 13.32, 2.6], [3.77, 5.22, 6.19], [2.0, 10.87, 5.29], [0.42, 4.91, 12.39], [2.64, 0.25, 0.37], [11.02, 13.4, 13.16], [0.28, 3.36, 9.23], [10.41, 11.95, 10.1], [7.45, 10.86, 6.7], [1.17, 3.44, 5.29], [9.43, 6.81, 12.74], [12.69, 1.08, 6.11], [1.13, 7.48, 5.72], [4.55, 4.84, 1.71], [12.39, 4.81, 1.16], [2.23, 1.7, 11.22], [8.91, 10.42, 3.62], [3.49, 12.62, 11.19], [12.91, 12.3, 7.99], [11.4, 9.01, 8.53], [8.83, 7.56, 5.44], [4.9, 9.76, 13.21], [6.71, 5.8, 7.48], [4.6, 8.01, 2.26], [12.42, 0.95, 10.38], [6.24, 6.82, 10.92], [9.63, 4.33, 5.95], [7.63, 6.74, 2.02], [0.87, 12.04, 2.17], [12.57, 12.11, 13.5], [7.99, 9.89, 11.51], [8.89, 1.47, 12.14], [5.35, 1.57, 8.17], [1.45, 6.74, 1.48], [6.4, 3.44, 5.31], [3.12, 7.0, 12.68], [5.05, 1.55, 2.52]], "Se": [[10.02, 13.12, 5.83], [7.39, 13.4, 9.96], [4.15, 11.57, 2.37], [2.03, 13.87, 8.0], [0.32, 7.08, 9.89], [1.39, 3.17, 1.65], [1.98, 9.79, 8.42], [10.07, 2.27, 1.2], [9.85, 9.88, 0.55], [9.19, 4.52, 10.13]]}}, "density": {"method": "The volume that VASP's r²SCAN+rVV10 gave after the learned potential's quench.", "known_error": "It was about 4% under the measured density in 32 chalcogenide glasses and films.", "g_per_cm3": 3.33}, "thermal_conductivity": {"method": "Calculated by the harmonic theory of Allen and Feldman, in r²SCAN+rVV10 without spin, by our plane-wave PAW DFT code. That relaxed the cell's atoms again at its volume, to 0.003 eV/Å, and found its force constants by perturbation theory, at 300 eV and Γ. They were interpolated to 4×4×4 wavevectors, with the long-ranged forces of the Born charges. A mode's diffusivity sums its couplings to the others by the heat flux, and we gave that sum's delta function a Gaussian's standard deviation of 0.52 meV, which is four spacings of the lower half of the modes. The modes have Bose–Einstein statistics, and the structure is frozen at every temperature. Anharmonicity, the long free paths of sound waves, any electrons' heat and a film's interfaces are left out.", "known_error": "It usually reads low, and it failed its check on changes. For about 35 chalcogenide glasses and films at room temperature, it gave a median of about 0.75 of the measured value, and 0.6 to 1.15 for eight in ten. Most bulk selenides read about 0.7, as did Ge₂Sb₂Te₅, the best-measured film, while one laboratory's films and two Te-rich glasses mostly read high. It followed the changes among bulk Ge–Ga–Se glasses, but among like tellurides it did worse than assuming none. Other temperatures are unchecked, and many such glasses soften or crystallise below 600 K.", "at_300_k_w_per_m_k": 0.18, "along_x_y_and_z_at_300_k_w_per_m_k": [0.166, 0.195, 0.178], "by_temperature_w_per_m_k": {"100 K": 0.152, "150 K": 0.166, "200 K": 0.173, "250 K": 0.177, "300 K": 0.18, "400 K": 0.182, "500 K": 0.184, "600 K": 0.184}}, "dielectric_response": {"method": "Perturbation theory in r²SCAN+rVV10 by our DFT code, on one shifted k-point, with the ions' part from the harmonic modes at Γ. One soft mode can dominate that part in a cell.", "known_error": "These weren't checked against measurements, and defect levels in a quenched cell's gap can inflate them. In 99 chalcogenide cells the electronic constant was a median 6% above that of a method in VASP, and the static one 9%.", "electronic_dielectric_constant": 6.71, "static_dielectric_constant": 10.8, "mean_born_charges_e": {"As": 1.91, "S": -1.35, "Se": -0.88}}, "run_times": ["r²SCAN+rVV10 relaxation, perturbation theory with a field and Allen–Feldman sums in our DFT code (100 atoms): 708 s on 16 vCPUs (AMD EPYC)."]}